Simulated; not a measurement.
{"formula": "PdCuSb2", "space_group": "P-3m1", "property": "plasma frequency and Fermi velocity", "method": {"name": "r²SCAN", "program": "The DFT code and BoltzTraP2 26.3.1", "known_error": "In our tests on 28 metals, its plasma frequencies missed the measured ones by 13% in the median and were mostly too high, most of all in the magnets Fe and FeSn, at 1.7 and 2.6 times the measured."}, "notes": ["BoltzTraP2 interpolated the bands from 724 irreducible k-points. The sums over the Fermi surface are at 300 K, without spin–orbit coupling. The plasma frequency is Drude's, unscreened. All electrons are taken to have one mean free path λ, which isn't calculated. Correlations that make electrons heavier are left out."], "structure": {"cell": {"a": 4.184, "c": 5.286}, "sites": [["Pd", "1a", 0, 0, 0], ["Cu", "1b", 0, 0, 0.5], ["Sb", "2d", "1/3", "2/3", 0.2483]], "relaxed_in": "r²SCAN", "starting_structure": "a calculated one, made by putting other elements into a structure from the Materials Project or the Crystallography Open Database and relaxing it with the learned potential PET-OMat"}, "values": {"plasma_frequency_eV": 6.62, "rms_fermi_velocity_1e5_m_per_s": 9.4, "resistivity_times_mean_free_path_1e-16_ohm_m2": 11.0, "lowest_plasma_frequency_eV": 5.97, "highest_plasma_frequency_eV": 6.91, "resistivity_times_mean_free_path_along_best_axis_1e-16_ohm_m2": 10.2, "resistivity_times_mean_free_path_along_worst_axis_1e-16_ohm_m2": 13.2}, "ground_state": {"method": "r²SCAN", "program": "dft", "energy_above_hull_meV_per_atom": 45, "magnetic_order": "none"}, "notes_on_the_results": {"notes": ["The plasma frequency is 6.91 eV in the ab plane and 5.97 along c, with a root mean square of 6.62. On their own k-mesh, these sums have 0.38 states per eV and atom at the Fermi level.", "The resistivity times λ is 10.2 × 10⁻¹⁶ Ω m² in the ab plane and 13.2 along c, with a harmonic mean of 11.0."]}, "run_times": {"this_property": ["r²SCAN single point with band energies, 4 runs (4 atoms, 800 k-points): from 11 s (bands at 101 k-points) to 21 s (bands at 320 k-points) on 4 vCPUs (AMD EPYC), summing to 58 s.", "r²SCAN single point with band energies (4 atoms, 800 k-points, bands at 724 k-points): 8 s on 16 vCPUs (AMD EPYC).", "BoltzTraP2, band interpolation and Boltzmann transport, 3 runs (4 atoms, 5 bands): from 9 s (101 irreducible k-points) to 13 s (724 irreducible k-points) on 4 vCPUs (AMD EPYC), summing to 33 s.", "Together these used 8.2 vCPU-minutes."]}}